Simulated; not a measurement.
{"formula": "MnZrSnO6", "space_group": "P4_2nm", "property": "piezoelectric response", "method": {"name": "r²SCAN+U (U = 1.7 eV on Mn), from the Berry phases and stresses of strained cells, the Born charges and the vibrations at Γ, at 0 K, with those charges from Berry phases, and with the electronic permittivity in HSE06, in its magnetic order", "program": "dft", "known_error": "In our tests of r²SCAN on three crystals like wurtzite, d₃₃ was 2 to 20% from the measured one, and a soft crystal's coefficients, or those whose electrons' and atoms' parts largely cancel, can be much further off; none of those tests was on a magnet."}, "notes": ["Perturbation theory here doesn't take r²SCAN with spin, so the electronic permittivity, on which k² and g rest in part, is HSE06's. In our tests HSE06's electronic permittivity was 5% below the measured one in MnO, and 7 to 25% below PBEsol+U's in four oxides.", "The coefficients are the independent ones of one domain, in Voigt's notation, with x along a and y in the plane of a and b. e is for a held strain, and d for a free crystal. Both change sign in the inverted crystal.", "The values leave out spin–orbit coupling.", "The remaining notes are on the crystal's structure and ground state.", "In our tests on oxides, the gap in r²SCAN with a U missed measured ones by 0.5 eV on average, and was about as often too wide as too narrow.", "r²SCAN+U can choose the wrong magnetic order, or give one to a crystal that really has none."], "caution": "Some of these results are doubtful; see the notes after them.", "structure": {"cell": {"a": 4.69, "c": 9.326}, "sites": [["Mn", "2a", 0, 0, 0], ["Zr", "2a", 0, 0, 0.3327], ["Sn", "2a", 0, 0, 0.6655], ["O", "4c", 0.1855, 0.1855, 0.8429], ["O", "4c", 0.1898, 0.1898, 0.155], ["O", "4c", 0.2102, 0.2102, 0.5006]], "relaxed_in": "r²SCAN+U (U = 1.7 eV on Mn)", "starting_structure": "a calculated one from the Alexandria database"}, "values": {"largest_longitudinal_e_C_per_m2": 0.1, "largest_longitudinal_d_pC_per_N": 0.5, "largest_shear_d_pC_per_N": 0.6, "size_of_hydrostatic_d_pC_per_N": 0.2, "largest_longitudinal_g_mV_m_per_N": 2.9, "largest_thickness_coupling_k2_percent": 0.0, "largest_shear_thickness_coupling_k2_percent": 0.0, "largest_clamped_film_e31f_C_per_m2": 0.12, "largest_harvesting_figure_GPa": 0.09, "e_C_per_m2": {"e15": -0.04, "e31": 0.09, "e33": -0.1}, "d_pC_per_N": {"d15": -0.3, "d31": 0.3, "d33": -0.5}, "elastic_constants_GPa": {"C11": 275, "C12": 187, "C13": 151, "C33": 438, "C44": 105, "C66": 208}}, "ground_state": {"method": "r²SCAN+U", "program": "dft", "energy_above_hull_meV_per_atom": 84, "magnetic_order": "antiferromagnetic"}, "notes_on_the_results": {"notes": ["The longitudinal e is largest in size along c, at −0.10 C/m². Of that, +0.03 comes from the electrons with the atoms held, and −0.13 from the atoms' shifts, to which the vibration at 437 cm⁻¹ (52% Mn and 48% O, by kinetic energy) gives −0.11.", "A plate's most nearly longitudinal thickness vibration has a coupling k² of under 0.1%, however the plate is cut. A shear thickness vibration's k² is under 0.1% in any cut.", "In a film that its substrate holds in the plane, the transverse coefficient e₃₁,f, which is the charge on its faces for a stretch in the plane, is up to 0.12 C/m² in size, with the film's normal along c. With that normal, e₃₁,f is +0.12 C/m² for any stretch in the plane. Of the +0.12, −0.02 comes from the electrons with the atoms held, and +0.14 from the atoms' shifts, to which the vibration at 437 cm⁻¹ (52% Mn and 48% O, by kinetic energy) gives +0.12. The harvesting figure e₃₁,f²/ε is up to 0.09 GPa, with the normal along c, where the film's relative permittivity is 18.1.", "In size, the largest longitudinal d is 0.5 pC/N, along c. The largest voltage coefficient g of a plate with electrodes on its faces, which is d over the free crystal's permittivity, both along its normal, is 2.9 mV m/N, along c. The largest shear coefficient of any cut is 0.6 pC/N in size, with the field along any direction 42° from c, and the shear in a plane that contains the field. The hydrostatic coefficient, which is the polarisation that an equal pressure on all sides gives, is 0.2 pC/N in size. For a field along the polar axis, in whichever sense gives the larger result, the least of the three principal strain coefficients is −0.3 pC/N. That is no further from zero than its error of 0.8 pC/N, so its sign isn't settled.", "For comparison, the crystal was relaxed again and calculated wholly in PBEsol, with a U of 3.9 eV on Mn. Its volume there is the same. Its gap on the k-mesh is then 1.07 eV. That gives a largest longitudinal e of 0.13 C/m² and d of 0.7 pC/N. That relaxation, and any run in PBEsol with phonons or Berry phases, count in this record's times, but not in its values."]}, "run_times": {"this_property": ["r²SCAN+U finite-difference Γ-point phonons with their ground state (36 atoms, 32 k-points, spin-polarised): 3.9 min on 16 vCPUs (AMD EPYC).", "r²SCAN+U single point with Berry-phase polarisation, 27 runs (36 atoms, 5×5×5 k-mesh, spin-polarised): 15 s to 3.3 min each on 16 vCPUs, summing to 40 min.", "HSE06 single point (36 atoms, 16 k-points, spin-polarised): 42 s on 16 vCPUs (AMD EPYC).", "HSE06 DFPT permittivity and Born charges with their ground state (36 atoms, 16 k-points, further k-points of its own for the field's response, spin-polarised): 4.9 min on 32 vCPUs (AMD EPYC).", "PBEsol+U single point (36 atoms, 32 k-points, spin-polarised): 22 s on 4 vCPUs (AMD EPYC).", "PBEsol+U single point (36 atoms, 100 k-points, spin-polarised): 19 s on 16 vCPUs (AMD EPYC).", "PBEsol+U relaxation (36 atoms, 32 k-points, spin-polarised, 5 steps): 21 s on 16 vCPUs (AMD EPYC).", "PBEsol+U single point with band energies, 2 runs (36 atoms, 100 k-points, spin-polarised): 17 s (bands at 3 k-points) and 43 s (bands at 39 k-points) on 16 vCPUs.", "PBEsol+U DFPT Γ-point phonons, permittivity and Born charges with their ground state (36 atoms, 75 k-points, further k-points of its own for the field's response, spin-polarised): 8.6 min on 16 vCPUs (Intel Xeon).", "PBEsol+U single point with Berry-phase polarisation, 5 runs (36 atoms, 5×5×5 k-mesh, spin-polarised): 13 to 90 s each on 16 vCPUs, summing to 4.0 min.", "Together these used 18 vCPU-hours."]}}